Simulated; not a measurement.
{"formula": "CuZn2AlSe4", "space_group": "I-42m", "property": "point defect", "of": {"defect": "Zn on Al's site"}, "method": {"name": "HSE06 supercell at one k-point, with the atoms held where r²SCAN left them after a search in PBEsol, and corrected for its size", "program": "VASP 6.6.1, with our DFT code for the band gap and the permittivities, and pydefect 0.10.1 for the correction", "known_error": "This sort of defect wasn't checked systematically, but donors' levels deeper than 0.1 eV were 0.3 eV from measured ones on average, and anion vacancies' 0.5 eV."}, "notes": ["Charges from +1 to −1 were calculated, in a supercell of 48 atoms whose images lie 10.5 Å apart. There, at one mean-value k-point, away from Γ, VASP relaxed six defect structures with PBEsol, and then, with r²SCAN, the best at each charge that the defect held. A relaxation stops, often at its first step in the second functional, once it is predicted to gain under 4 meV more in the first or 8 meV in the second, and that gain is counted. One that runs out of steps may have up to 50 meV left. The size correction (after Kumagai and Oba) uses a static permittivity of 9.3.", "Only the nearest neighbours are listed, so longer bonds may be left out.", "The remaining notes are on the crystal's structure and ground state.", "r²SCAN puts Cu's and Ag's filled d levels too high, so such a compound's gap is typically 0.6 to 1.1 eV too narrow, and can close."], "caution": "Some of these results are doubtful; see the notes after them.", "structure": {"cell": {"a": 5.633, "c": 11.182}, "sites": [["Cu", "2a", 0, 0, 0], ["Zn", "4d", 0, 0.5, 0.25], ["Al", "2b", 0, 0, 0.5], ["Se", "8i", 0.2485, 0.2485, 0.3781]], "relaxed_in": "r²SCAN", "starting_structure": "a calculated one, made by putting other elements into a structure from the Materials Project or the Crystallography Open Database and relaxing it with the learned potential PET-OMat"}, "values": {"host_band_gap_eV": 2.24, "stable_charges": [0, -1], "transition_levels": [{"charges": "0/-1", "above_valence_band_eV": null, "below_conduction_band_eV": null}]}, "ground_state": {"method": "r²SCAN", "program": "our DFT code", "energy_above_hull_meV_per_atom": 0, "magnetic_order": "none"}, "notes_on_the_results": {"notes": ["VASP then ran HSE06 on three of the defect's structures and on the perfect cell, with the atoms held. Those are the states that were stable in r²SCAN or might become so, and the hybrid hasn't tested any other charge. The valence-band top is the perfect cell's highest level, moved by r²SCAN's step from its k-point to the true top, and the gap of 2.2 eV is HSE06's by our DFT code.", "A carrier is widely spread in the hybrid. In so small a cell its exchange with itself and the size correction then make its level too deep, so that isn't settled. In our tests such acceptors came out 0.15 to 0.35 eV deeper than measured.", "As the Fermi level rises through the gap, the defect's charge goes from 0 to −1. (0/−1) isn't settled, and came out 0.30 eV above the valence-band top and 1.94 eV below the conduction-band bottom. No positive state was found to be stable in the gap (though the crossing (+1/0) lies only 0.12 eV inside the valence band).", "Counting from the valence-band top, the study from r²SCAN's energies, in the same gap, has (0/−1) shallow, about 0.11 eV from the valence-band top by a hydrogen-like model.", "At a charge of −1, it has 4 Se at 2.44 Å, where Al had 4 Se at 2.40 Å. At a charge of 0, with one unpaired electron and 44% of the atoms' spin on two Cu and two Se, it has 4 Se at 2.43 to 2.46 Å, where Al had 4 Se at 2.40 Å.", "At a charge of 0 a carrier has a wide orbital, which in so small a cell gains up to 0.12 eV too much by exchange with itself, so it may be bound that much less."]}, "run_times": {"this_property": ["Our DFT code, r²SCAN single point (8 atoms, 75 k-points): 11 s on 4 vCPUs (AMD EPYC).", "Our DFT code, HSE06 single point (8 atoms, 75 k-points): 30 s on 16 vCPUs (AMD EPYC).", "Our DFT code, r²SCAN single point with band energies (8 atoms, 5×5×5 k-mesh, bands at 4 k-points): 12 s on 4 vCPUs (AMD EPYC).", "Our DFT code, r²SCAN DFPT Γ-point phonons, permittivity and Born charges with their ground state (8 atoms, 147 k-points, further k-points of its own for the field's response): 46 s on 16 vCPUs (AMD EPYC).", "pydefect, finite-size charge corrections, 9 runs: 2 to 3 s each on 4 vCPUs (AMD EPYC), summing to 19 s.", "Its runs, timed or not, include those on the perfect crystal, and the semilocal search for the defect's structures."]}}